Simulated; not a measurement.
{"formula": "V3PdPt4", "space_group": "Pmmm", "property": "altermagnetism and spin splitting", "method": {"name": "r²SCAN", "program": "dft", "known_error": "Its classing of a given order agreed with a second analysis for all 137 antiferromagnets in our tests, so it is as sure as the calculated order and structure."}, "notes": ["The values leave out spin–orbit coupling.", "The remaining notes are on the crystal's structure and ground state.", "r²SCAN can give a metal moments that are too large, or that the real one lacks, and can choose the wrong order.", "r²SCAN's large moments on V made several metals' volumes over 5% too large in our tests."], "caution": "The crystal's structure or ground state is in some doubt; see the notes after the results.", "values": {"is_altermagnet": false, "largest_spin_moment_within_a_sphere_μB": 1.69}, "structure": {"cell": {"a": 3.877, "b": 3.867, "c": 7.749}, "sites": [["V", "1a", 0, 0, 0], ["V", "2s", 0.5, 0, 0.2475], ["Pd", "1c", 0, 0, 0.5], ["Pt", "1f", 0.5, 0.5, 0], ["Pt", "1h", 0.5, 0.5, 0.5], ["Pt", "2r", 0, 0.5, 0.245]], "relaxed_in": "r²SCAN", "starting_structure": "a calculated one from the Alexandria database"}, "ground_state": {"method": "r²SCAN", "program": "dft", "energy_above_hull_meV_per_atom": 40, "magnetic_order": "antiferromagnetic"}, "notes_on_the_results": {"notes": ["In the calculated order, spins are opposed in half of the V1–V2 pairs at 2.73 Å and in none of the V2–V2 pairs at 3.84 Å. An element's sites are numbered as they come in the structure. The real crystal's pattern can be another.", "It isn't an altermagnet, since a translation takes one spin's atoms to the other's, which makes the two spins' bands the same at every k-point. None of the orders that were searched is one.", "The remaining notes are on the crystal's structure and ground state.", "In its magnetic order, a distortion shifts atoms by up to 0.02 Å, which is averaged out in the structure that is given."]}}